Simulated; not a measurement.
{"material": "amorphous SiO₂/largely crystalline HfO₂ with an oxide layer of 50% Mg and 50% Sc, at 10.9×10¹⁴ cations/cm²", "family": "thinner and thicker dipole layers between amorphous silica and largely crystalline hafnia", "design": {"dopant": "Sc", "codopant": "Mg", "share": 50, "cations": 12}, "added_cations_1e14_per_cm2": {"Mg": 5.44, "Sc": 5.44}, "method": "Learned potentials made this structure. NEP89 quenched the two films, and PET-MAD relaxed them, and then, with every mass set to 25 u, melted the middle of the stack at 5000 K, held it at 3200 K for 4.5 ps, cooled it to 1400 K in 9 ps and then to 100 K, and relaxed it. r²SCAN at 500 eV (PAW, Γ point, dipole correction) then relaxed it for up to 12 steps, towards 0.12 eV/Å. Atoms tagged 0 stayed where the potentials put them, and those tagged 2 moved as one body. The undoped stacks' and crystalline oxides' values were calculated beforehand in the DFT code, with the same PAW files. A threshold shift is the vacuum step of a blank, which is the same stack with a layer of HfO₂, less this stack's. The blank's layer has as many cations as this one. What HSE06 adds to the blank is taken from a blank with eight. No cell was tested for whether bonds still join the silica to the hafnia.", "check_against_measurements": "At this dose the method failed its check. With La, Al and Y, mean shifts from the blank were 0.37 V off, where predicting no shift gives 0.29, though the three came out in the measured order. From the stack with no layer, which wasn't the check's zero, they were 0.20 V off. The measured values were interpolated or scaled from other doses, and the other elements and quantities are unchecked at this one. Measured with Mg alone, in other stacks: −0.2 V (Ritzenthaler et al., ICICDT 2015) and −0.5 V (Sato et al., VLSI Symposium 2008), both at unknown doses. Measured with Sc alone, in other stacks: −0.05 V for a whole film of its oxide, with fixed charge taken out (Adachi et al., ECS Transactions 11(4), 157, 2007).", "limits": "There is no silicon channel, gate metal or fixed charge, and the layer was put at the interface by hand. The potentials have no explicit long-range electrostatics. PET-MAD's energies favour large dipoles more than r²SCAN's do, so it probably exaggerates differences between layers. The slab's free faces can set its gap. The melt's height is fixed by an assumed volume for each oxide, which the added thickness mostly repeats.", "note": "This is one small glass. Its step scatters from glass to glass by 0.6 to 1.2 V, depending on the layer, so only the mean of many is a prediction. A state's shares are as the DFT code divides it among the atoms, and another division would give other shares.", "zero_of_the_shifts": "The blank only adds HfO₂ to HfO₂, which should shift nothing, yet its vacuum step lies 0.41 ± 0.05 V from that of the stack with no layer, for an unknown cause. So the zero of these shifts is unsure by about that much, and those from the blank were mostly more negative than the measured ones.", "threshold_shift_of_all_cells_V": {"mean": -0.558, "standard_error": 0.078, "cells": 127, "mean_from_the_stack_with_no_layer": -0.146}, "r2SCAN": {"vacuum_step_hafnia_less_silica_eV": -2.526, "slab_gap_eV": 3.472, "highest_filled_state_shares": {"O": 0.95, "Si": 0.04, "Hf": 0.0, "Sc": 0.0, "Mg": 0.01}, "lowest_empty_state_shares": {"O": 0.39, "Si": 0.0, "Hf": 0.6, "Sc": 0.01, "Mg": 0.0}, "threshold_shift_V": 0.534, "largest_force_left_eV_per_angstrom": 0.081, "dopants": {"Mg": {"effective_coordination_number": 4.27, "oxygen_bond_angstrom": 2.035, "share_of_its_oxygens_on_Si": 0.62, "share_of_its_oxygens_on_Hf": 0.42}, "Sc": {"effective_coordination_number": 4.57, "oxygen_bond_angstrom": 2.047, "share_of_its_oxygens_on_Si": 0.56, "share_of_its_oxygens_on_Hf": 0.48}}, "Si_O_Si_bridges": 37, "oxygens_on_one_Si": 22, "O_O_bonds": 0}, "structure_from_the_learned_potentials": {"cell_angstrom": [10.5, 10.5, 30.0], "elements": "O O Si O Si Si Si O O O O Si O O O O O O O Si O Si O Si O Si Si O O Si O Si O O O O O Si O O Si O Si Si O O Si O O O O Si Si O O O Si O Si O O O O O O O O Si O Si Si O Hf O O Hf O Hf O O Hf O Hf O O O O O Hf Hf O O Hf O O O O Hf O O Hf O O O O O O O Hf Hf O O O O Hf O Hf O Hf Hf O O Hf Hf Hf O O Hf O O Hf O Hf O O O O Hf O Hf O O O O O O O O Sc O O Sc Mg O Mg O O O O Sc O O Mg Sc Sc Mg O Mg O Sc Mg", "tags": "011100011011011010010101011011011011110001000101111110110001100010011101221111111222212112211211212112111122122121222221122211212222211122112121111111111111111111111111111", "positions_angstrom": [[1.367, 3.552, 9.202], [0.942, 5.22, 11.017], [6.857, 4.873, 9.74], [6.104, 6.034, 10.612], [2.68, 0.043, 7.407], [1.785, 3.06, 7.706], [7.221, 2.867, 6.091], [3.628, 8.938, 13.592], [8.928, 9.806, 11.219], [1.906, 1.447, 7.639], [5.748, 2.862, 12.556], [3.644, 7.338, 13.378], [5.672, 4.278, 8.794], [4.107, 9.461, 16.524], [5.12, 6.924, 12.818], [3.459, 10.0, 8.753], [4.836, 6.584, 17.363], [0.466, 3.497, 6.781], [2.461, 7.602, 8.733], [3.48, 6.441, 16.478], [6.526, 1.433, 5.69], [2.82, 9.158, 17.37], [8.234, 2.994, 7.443], [7.346, 9.942, 10.736], [9.153, 5.465, 6.713], [6.343, 7.122, 11.762], [1.252, 2.213, 13.173], [6.089, 9.77, 6.924], [6.759, 0.904, 11.047], [7.05, 2.392, 11.725], [8.081, 5.749, 9.032], [10.476, 9.19, 11.012], [0.714, 2.638, 11.672], [5.876, 3.805, 6.304], [3.111, 3.715, 11.254], [0.068, 7.626, 11.383], [6.516, 8.707, 11.406], [1.581, 3.747, 10.786], [10.291, 7.312, 8.026], [7.688, 7.738, 7.501], [4.943, 3.433, 7.615], [0.765, 10.071, 12.082], [8.811, 6.591, 7.834], [9.366, 3.856, 6.561], [3.839, 0.305, 6.259], [3.618, 8.641, 10.875], [5.399, 0.698, 6.656], [2.304, 6.744, 12.708], [10.316, 5.963, 13.246], [7.799, 6.739, 12.389], [3.722, 6.74, 14.916], [0.848, 6.401, 12.069], [8.735, 6.177, 13.539], [5.242, 8.067, 8.714], [7.386, 3.617, 10.647], [2.832, 4.96, 16.667], [3.756, 8.474, 9.285], [8.5, 3.417, 5.171], [6.584, 8.789, 8.091], [8.324, 2.047, 12.658], [7.335, 3.675, 19.068], [1.533, 9.385, 7.111], [3.312, 3.668, 7.404], [7.314, 9.8, 9.14], [0.093, 1.6, 14.157], [0.505, 9.265, 9.503], [5.182, 1.82, 7.846], [8.356, 8.724, 15.394], [5.457, 0.689, 14.251], [5.458, 1.964, 15.19], [1.046, 8.33, 8.289], [6.754, 8.565, 15.8], [8.492, 9.624, 23.294], [4.994, 0.559, 24.821], [7.936, 6.016, 17.665], [1.474, 0.179, 19.397], [1.518, 9.424, 21.099], [4.896, 5.227, 19.132], [8.48, 9.39, 21.131], [5.033, 9.08, 21.01], [10.233, 2.723, 20.642], [10.24, 5.492, 23.013], [1.488, 4.373, 23.298], [3.242, 0.236, 23.01], [3.241, 5.483, 23.003], [10.436, 6.708, 19.03], [10.242, 0.241, 23.002], [1.796, 3.624, 13.842], [3.526, 2.826, 17.268], [6.742, 6.959, 24.395], [1.49, 0.558, 24.823], [5.043, 4.122, 20.933], [8.527, 0.049, 19.1], [1.488, 3.0, 24.772], [1.513, 4.118, 21.19], [5.254, 3.836, 17.713], [4.987, 3.001, 24.776], [8.563, 5.38, 19.488], [3.24, 2.957, 22.816], [9.235, 8.814, 16.74], [6.764, 2.572, 20.751], [8.489, 5.812, 24.829], [3.363, 6.417, 19.626], [10.268, 9.416, 19.224], [8.44, 1.101, 17.338], [1.501, 1.609, 20.875], [10.241, 8.215, 22.816], [6.741, 8.213, 22.812], [6.877, 8.12, 20.711], [10.242, 6.962, 24.4], [4.991, 5.81, 24.818], [7.1, 9.02, 18.905], [10.242, 2.965, 22.815], [8.486, 4.053, 21.209], [3.242, 6.956, 24.391], [3.241, 8.209, 22.807], [10.243, 1.708, 24.396], [6.743, 0.24, 23.004], [6.742, 1.706, 24.4], [3.283, 2.661, 20.703], [8.568, 1.503, 20.629], [8.493, 0.558, 24.822], [1.491, 9.623, 23.294], [3.242, 1.706, 24.4], [10.262, 8.037, 20.71], [6.368, 6.424, 19.726], [8.491, 8.253, 24.768], [1.507, 5.44, 19.676], [4.991, 8.251, 24.765], [8.493, 3.0, 24.77], [4.991, 4.368, 23.297], [6.742, 5.488, 23.006], [8.492, 4.375, 23.3], [8.602, 9.81, 14.281], [4.942, 1.564, 21.014], [8.59, 6.851, 20.866], [1.494, 8.252, 24.766], [4.993, 9.622, 23.294], [6.545, 1.147, 19.133], [6.865, 2.392, 17.54], [1.494, 5.811, 24.824], [10.268, 4.21, 19.27], [6.736, 2.961, 22.819], [0.203, 5.89, 16.261], [4.204, 2.986, 15.088], [1.639, 2.554, 16.66], [3.27, 1.409, 18.909], [1.392, 6.852, 21.086], [3.107, 8.07, 20.774], [2.332, 7.588, 17.045], [3.026, 3.945, 19.078], [10.412, 1.53, 16.652], [2.78, 9.992, 12.11], [3.162, 9.267, 18.998], [8.589, 2.881, 14.349], [10.47, 1.447, 18.824], [6.924, 2.64, 15.467], [8.255, 4.798, 14.207], [2.654, 1.37, 12.948], [1.148, 4.244, 15.632], [5.144, 1.475, 16.792], [8.662, 7.151, 14.855], [9.474, 0.39, 12.973], [3.849, 3.062, 12.934], [8.881, 5.297, 16.114], [4.851, 0.121, 19.579], [1.526, 10.134, 17.279], [6.624, 7.568, 17.528], [9.654, 3.353, 16.061], [5.143, 9.413, 14.891], [0.165, 7.624, 17.241]]}, "structure_after_r2SCAN": {"cell_angstrom": [10.5, 10.5, 30.0], "elements": "O O Si O Si Si Si O O O O Si O O O O O O O Si O Si O Si O Si Si O O Si O Si O O O O O Si O O Si O Si Si O O Si O O O O Si Si O O O Si O Si O O O O O O O O Si O Si Si O Hf O O Hf O Hf O O Hf O Hf O O O O O Hf Hf O O Hf O O O O Hf O O Hf O O O O O O O Hf Hf O O O O Hf O Hf O Hf Hf O O Hf Hf Hf O O Hf O O Hf O Hf O O O O Hf O Hf O O O O O O O O Sc O O Sc Mg O Mg O O O O Sc O O Mg Sc Sc Mg O Mg O Sc Mg", "tags": "011100011011011010010101011011011011110001000101111110110001100010011101221111111222212112211211212112111122122121222221122211212222211122112121111111111111111111111111111", "positions_angstrom": [[1.367, 3.552, 9.202], [1.425, 5.4, 10.93], [6.871, 4.864, 9.722], [6.141, 6.024, 10.621], [2.68, 0.043, 7.407], [1.785, 3.06, 7.706], [7.221, 2.867, 6.091], [3.84, 9.056, 13.581], [9.045, 9.802, 11.214], [1.906, 1.447, 7.639], [6.013, 2.886, 12.636], [3.842, 7.452, 13.427], [5.672, 4.278, 8.794], [4.666, 9.523, 16.515], [5.28, 6.984, 12.82], [3.459, 10.0, 8.753], [5.375, 6.719, 17.374], [0.466, 3.497, 6.781], [2.461, 7.602, 8.733], [3.983, 6.613, 16.545], [6.526, 1.433, 5.69], [3.384, 9.312, 17.393], [8.234, 2.994, 7.443], [7.472, 9.95, 10.73], [9.153, 5.465, 6.713], [6.475, 7.126, 11.732], [1.519, 2.385, 13.188], [6.089, 9.77, 6.924], [6.947, 0.923, 11.104], [7.262, 2.429, 11.722], [8.081, 5.749, 9.032], [10.604, 9.247, 11.041], [0.913, 2.869, 11.741], [5.876, 3.805, 6.304], [3.354, 3.632, 11.161], [0.315, 7.73, 11.544], [6.64, 8.717, 11.413], [1.82, 3.832, 10.734], [10.291, 7.312, 8.026], [7.688, 7.738, 7.501], [4.943, 3.433, 7.615], [0.906, 10.235, 12.008], [8.811, 6.591, 7.834], [9.366, 3.856, 6.561], [3.839, 0.305, 6.259], [3.634, 8.636, 10.88], [5.399, 0.698, 6.656], [2.454, 6.781, 12.948], [10.468, 5.768, 13.038], [7.944, 6.713, 12.31], [4.138, 6.965, 14.987], [1.104, 6.439, 12.083], [8.949, 6.203, 13.428], [5.242, 8.067, 8.714], [7.464, 3.621, 10.594], [3.332, 5.131, 16.705], [3.756, 8.474, 9.285], [8.5, 3.417, 5.171], [6.584, 8.789, 8.091], [8.6, 2.201, 12.596], [7.871, 3.862, 19.039], [1.533, 9.385, 7.111], [3.312, 3.668, 7.404], [7.314, 9.8, 9.14], [0.348, 1.796, 14.173], [0.505, 9.265, 9.503], [5.182, 1.82, 7.846], [8.802, 8.827, 15.273], [5.837, 0.668, 14.31], [5.87, 1.975, 15.203], [1.046, 8.33, 8.289], [7.218, 8.604, 15.723], [9.092, 9.805, 23.283], [5.594, 0.74, 24.81], [8.505, 6.204, 17.651], [2.029, 0.374, 19.387], [2.091, 9.612, 21.08], [5.493, 5.383, 19.117], [9.072, 9.579, 21.123], [5.628, 9.276, 21.016], [10.81, 2.912, 20.63], [10.84, 5.672, 23.001], [2.088, 4.553, 23.287], [3.842, 0.417, 22.998], [3.84, 5.664, 22.992], [11.005, 6.878, 19.019], [10.842, 0.422, 22.99], [2.176, 3.746, 13.862], [4.025, 2.976, 17.263], [7.342, 7.14, 24.383], [2.09, 0.739, 24.811], [5.635, 4.302, 20.94], [9.098, 0.266, 19.135], [2.088, 3.181, 24.761], [2.099, 4.314, 21.182], [5.771, 3.966, 17.694], [5.587, 3.182, 24.765], [9.144, 5.566, 19.463], [3.84, 3.138, 22.805], [9.719, 8.886, 16.592], [7.326, 2.769, 20.735], [9.089, 5.992, 24.817], [3.978, 6.578, 19.674], [10.823, 9.58, 19.172], [8.992, 1.297, 17.352], [2.07, 1.795, 20.882], [10.841, 8.395, 22.804], [7.341, 8.394, 22.8], [7.463, 8.301, 20.688], [10.842, 7.142, 24.389], [5.591, 5.991, 24.806], [7.699, 9.192, 18.896], [10.842, 3.146, 22.803], [9.074, 4.249, 21.189], [3.842, 7.137, 24.38], [3.841, 8.39, 22.796], [10.843, 1.889, 24.385], [7.343, 0.421, 22.993], [7.342, 1.887, 24.388], [3.848, 2.847, 20.699], [9.133, 1.704, 20.658], [9.092, 0.739, 24.811], [2.091, 9.804, 23.282], [3.842, 1.887, 24.389], [10.841, 8.219, 20.682], [6.948, 6.6, 19.728], [9.091, 8.434, 24.756], [2.1, 5.631, 19.666], [5.59, 8.432, 24.754], [9.093, 3.181, 24.758], [5.591, 4.549, 23.286], [7.342, 5.668, 22.995], [9.092, 4.556, 23.288], [8.94, 9.962, 14.202], [5.51, 1.751, 21.008], [9.174, 7.038, 20.845], [2.094, 8.432, 24.755], [5.593, 9.803, 23.282], [7.115, 1.32, 19.143], [7.355, 2.536, 17.514], [2.093, 5.991, 24.812], [10.856, 4.388, 19.254], [7.336, 3.142, 22.807], [0.716, 6.131, 16.177], [4.598, 2.991, 15.108], [2.097, 2.764, 16.708], [3.808, 1.59, 18.929], [1.977, 7.047, 21.066], [3.702, 8.253, 20.76], [2.858, 7.735, 17.169], [3.599, 4.13, 19.085], [10.862, 1.785, 16.597], [2.916, 10.067, 12.108], [3.754, 9.459, 19.01], [8.953, 3.044, 14.297], [11.0, 1.623, 18.856], [7.351, 2.642, 15.436], [8.441, 4.934, 14.273], [2.856, 1.459, 12.944], [1.639, 4.461, 15.664], [5.619, 1.581, 16.845], [9.136, 7.294, 14.634], [9.728, 0.572, 12.897], [4.111, 3.108, 12.909], [9.372, 5.558, 16.025], [5.414, 0.309, 19.574], [2.114, 10.309, 17.284], [7.182, 7.753, 17.51], [10.12, 3.607, 16.032], [5.542, 9.351, 14.792], [0.681, 7.823, 17.231]]}, "run_times": ["melt and quench of 2 cells with the learned potential PET-MAD, 64 runs (171 atoms): 2,186 to 6,576 s each on 4 vCPUs (AMD EPYC, Intel Xeon).", "r²SCAN relaxation, 127 runs (171 atoms): 106 to 808 s each on 16 vCPUs (AMD EPYC, Intel Xeon).", "HSE06 single point, 4 runs (171 atoms): 643 to 748 s each on 16 vCPUs (AMD EPYC)."]}